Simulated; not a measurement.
{"formula": "Ta3WMo8", "space_group": "P1", "property": "plasma frequency and Fermi velocity", "method": {"name": "r²SCAN", "program": "The DFT code and BoltzTraP2 26.3.1", "known_error": "In our tests on 28 metals, its plasma frequencies missed the measured ones by 13% in the median and were mostly too high, most of all in the magnets Fe and FeSn, at 1.7 and 2.6 times the measured."}, "notes": ["The sums over the Fermi surface are at 300 K, without spin–orbit coupling. The plasma frequency is Drude's, unscreened. All electrons are taken to have one mean free path λ, which isn't calculated. Correlations that make electrons heavier are left out."], "caution": "Some of these results are doubtful; see the notes after them.", "values": {"plasma_frequency_eV": 6.02, "rms_fermi_velocity_1e5_m_per_s": 7.19, "resistivity_times_mean_free_path_1e-16_ohm_m2": 10.6, "lowest_plasma_frequency_eV": 5.55, "highest_plasma_frequency_eV": 6.56, "resistivity_times_mean_free_path_along_best_axis_1e-16_ohm_m2": 9.36, "resistivity_times_mean_free_path_along_worst_axis_1e-16_ohm_m2": 11.8}, "structure": {"cell": {"a": 5.294, "b": 6.377, "c": 6.932, "alpha": 103.02, "beta": 110.25, "gamma": 107.85}, "sites": [["Ta", "1a", 0, 0, 0], ["Ta", "1a", 0.0035, 0.6587, 0.6623], ["Ta", "1a", 0.4957, 0.7483, 0.4986], ["W", "1a", 0.4985, 0.087, 0.8354], ["Mo", "1a", 0.0015, 0.1664, 0.6653], ["Mo", "1a", 0.4956, 0.2451, 0.4956], ["Mo", "1a", 0.5003, 0.5775, 0.8326], ["Mo", "1a", 0.5026, 0.4155, 0.1654], ["Mo", "1a", 0.5028, 0.915, 0.1633], ["Mo", "1a", 0.9965, 0.3281, 0.3297], ["Mo", "1a", 0.9966, 0.8315, 0.3318], ["Mo", "1a", 0.9996, 0.4971, 0.001]], "relaxed_in": "r²SCAN", "starting_structure": "a calculated one from the Alexandria database"}, "ground_state": {"method": "r²SCAN", "program": "dft", "energy_above_hull_meV_per_atom": 31, "magnetic_order": "none"}, "notes_on_the_results": {"notes": ["The plasma frequency is 6.56 eV at 21° from the normal to the ac plane, 5.92 at 13° from the normal to the bc plane and 5.55 at 15° from c, with a root mean square of 6.02. On their own k-mesh, these sums have 0.43 states per eV and atom at the Fermi level.", "The resistivity times λ is 9.36 × 10⁻¹⁶ Ω m² at 26° from b, 10.8 at 5° from the normal to the bc plane and 11.8 at 14° from c, with a harmonic mean of 10.6.", "A check of the slopes at some points suggests that the interpolation makes the plasma frequency about 3% too low.", "The remaining notes are on the crystal's structure and ground state.", "Another structure of this formula, one built by analogy with a form of Ta₃VMo₈, in space group Immm, lies 31 meV per atom below the crystal."]}, "run_times": {"this_property": ["r²SCAN single point with band energies, 23 runs (12 atoms, 252 k-points): from 31 s (bands at 320 k-points) to 2.4 min (bands at 761 k-points) on 16 vCPUs, summing to 31 min.", "BoltzTraP2, band interpolation and Boltzmann transport, 3 runs (12 atoms, 9 bands): from 24 s (221 irreducible k-points) to 27 s (1,522 irreducible k-points) on 4 vCPUs (Intel Xeon), summing to 75 s.", "BoltzTraP2, band interpolation and Boltzmann transport, 2 runs (12 atoms, 9 bands): 44 s (4,106 irreducible k-points) and 7.0 min (11,832 irreducible k-points) on 32 vCPUs.", "Together these used 13 vCPU-hours."]}}